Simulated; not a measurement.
{"formula": "VRh4Zn2In", "space_group": "P4/mmm", "property": "optical response and colour of a metal", "method": {"name": "r²SCAN", "program": "dft", "known_error": "In our tests on 21 metals, its reflectance near 633 nm missed the measured one by 4 percentage points in the median, but by 19 to 28 in copper, TiN and AuAl₂, and in an earlier test by 38 in VN."}, "notes": ["The spectrum is that of independent particles, without local fields or spin–orbit coupling. The free electrons' damping isn't calculated, but taken as 0.1 eV. The transitions between bands are smeared by 0.1 eV, and their lifetimes, which would smooth peaks and dips, are left out.", "A reflectance is a flat surface's at normal incidence, and the colour is that of its mirror reflection in daylight. They and ε are means over polarisations. The film is free-standing and has that mean ε, and the sunlight is AM1.5G. The sphere is far smaller than the wavelength, and a value for a range is a mean over photon energy.", "The lowest plasmon is taken as the first energy at which ε₁ rises through zero with an ε₂ under 2, or under 5 if that zero is sharp. The strongest peak of energy loss can lie far higher. Over 8 eV ε₁ often grazes zero, so the plasmon can be many eV wide, and another zero could have counted. Its energy hasn't been tested against measurement."], "structure": {"cell": {"a": 4.244, "c": 6.27}, "sites": [["V", "1a", 0, 0, 0], ["Rh", "4i", 0, 0.5, 0.2357], ["Zn", "1b", 0, 0, 0.5], ["Zn", "1c", 0.5, 0.5, 0], ["In", "1d", 0.5, 0.5, 0.5]], "relaxed_in": "r²SCAN", "starting_structure": "a calculated one from the Open Quantum Materials Database"}, "values": {"unscreened_plasma_energy_of_free_electrons_eV": 3.01, "least_unscreened_plasma_energy_over_polarisations_eV": 2.82, "polarisation_of_plasmon_and_onset": "along c", "lowest_plasmon_eV": 13.18, "interband_onset_eV": null, "reflectance_percent": {"450 nm": 63, "550 nm": 59, "633 nm": 58, "650 nm": 58}, "permittivity_at_633_nm": {"ε1": 12, "ε2": 34}, "interband_ε2": {"0.5 eV": 39, "0.75 eV": 29, "1 eV": 27, "1.25 eV": 27, "1.5 eV": 27, "2 eV": 34, "3 eV": 20, "5 eV": 6.8}, "colour_CIELAB": {"L*": 82, "a*": 0, "b*": -3, "C*": 3}, "sunlight_absorbed_by_an_opaque_piece_percent": 42, "daylight_through_a_10_nm_film_percent": 12, "width_of_hyperbolic_range_eV": 0.0, "absorption_of_a_small_sphere_in_water_um2_per_um3": {"400 to 700 nm": 8.8, "700 to 1350 nm": 3.4}, "mean_interband_ε2_from_800_to_2500_nm": 29}, "ground_state": {"method": "r²SCAN", "program": "dft", "energy_above_hull_meV_per_atom": 17, "magnetic_order": "none"}, "notes_on_the_results": {"notes": ["The free electrons' plasma energy is 3.01 eV (2.8 across c and 3.4 along c). The plasmon is given for light polarised along c, where the crystal conducts best. That polarisation's ε₁ first rises through zero at 0.83 eV, but with an ε₂ of 21 that is too damped to count as a plasmon. The lowest zero that is sharp, or has little loss, is the plasmon at 13.18 eV.", "Up to 8 eV, the mean ε₂ of the transitions between bands has a local peak of 34 at 2.4 eV. For light polarised along c, the ε₂ of the transitions between bands is already over 1 at 0.3 eV, the lowest energy that is looked at, so no onset is given. A clear window, in which it stays under 1 just above the plasmon, is looked for only where the plasmon lies under 5 eV.", "The absorption of a small sphere of it in water has no strong, clear peak between 0.5 and 5 eV, but rises to 74 μm² per μm³ by 5 eV. The sphere's plasmon needs ε₁ near −3.5 and a small ε₂.", "From 0.38 eV to 0.82 eV, ε₁ is negative for one polarisation and positive for another, and that is the widest of several such stretches. But to count as hyperbolic it has to be larger in size than ε₂ in both, and no such range is 0.05 eV wide. Within that stretch it comes nearest at 0.69 eV, where ε is 20 + 35i across c and −16 + 26i along c."]}, "run_times": {"this_property": ["r²SCAN single point with independent-particle optics (8 atoms, 490 k-points, 245-point k-mesh for the optics, 122 bands, k·p interpolation between the k-points): 71 s on 4 vCPUs (AMD EPYC)."]}}